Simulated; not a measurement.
{"film": "NbSi2", "face": "NbSi₂(10-12)", "precursor": "Nb(CH3)3Cl2", "co_reactants": ["SiH3Cl"], "about": "A calculated cycle of thermal atomic layer deposition (ALD), in growth on one face of the film itself, so it says nothing of nucleation on another material. Its values are calculated, and use a measurement only where they say so. The precursor and the process may never have been tried, and volatility wasn't calculated. * marks an adsorbed species, (g) a gas and (s) a solid. Formulas show which atoms are joined, and no multiple bonds.", "caveat": "In rev-vdW-DF2's tests of this slab with Cl, CO and an adatom, a finer k-mesh than the energies' moved an energy of adsorption by up to 0.006 eV (0.5%), a wider cell (where the site was the same) by 0.01 eV (1.0%), and more held layers by 0.03 eV (2.5%), where the percentages are of those energies' mean size.", "series": ["Thermal ALD on NbSi₂(10-12) with SiH3Cl, in which the metal's precursor changes", "Thermal ALD on NbSi₂(10-12) from Nb(CH3)3Cl2, in which the co-reactant changes", "Thermal ALD from Nb(CH3)3Cl2 and SiH3Cl, in which the film or its face changes"], "method": {"slab": "The slab was cut from the crystal at rev-vdW-DF2's lattice (a = 4.810, c = 6.607 Å), and is 7.6 Å thick, with its lowest 52% of atoms held and Si outermost. In rev-vdW-DF2 it had the lowest surface energy, by only 1 to 3%, of 24 endings of 6 low-index faces that aren't polar, each in its smallest cell, at chemical potentials midway between those of the film's equilibria with its two neighbouring solids.", "dft": "Plane-wave PAW DFT in our DFT code. Each adsorbed fragment and each step was calculated alone on a slab about 11 to 14 Å wide. Learned potentials proposed poses and paths, and rev-vdW-DF2 gave the structures and the adsorbates' harmonic vibrations. r²SCAN+rVV10, optB88-vdW and RPBE are single points on those. optB88-vdW is close kin to rev-vdW-DF2, so their agreement shows little. RPBE has no dispersion, and can leave a molecule unbound on those structures, which acts as a false barrier to its landing, so its kinetics means little for bulky precursors.", "network": "The steps were listed by rule: the loss of each ligand, the scissions of small fragments, chosen transfers of H and of ligands, and the ways to volatile products. A step outside that list may be faster. A metal complex or silane that any of our cycles doses is taken only in the pose in which it lands, even where a step makes it on the face. Some have a form that is lower by 0.2 to about 2 eV, so such a step can be far too slow. No step here joins C* to C2*, which can matter. ", "rates": "Harmonic transition-state theory, on the adsorbates' own modes less a saddle's lowest, with those under 50 cm⁻¹ raised to that, and ideal gases with their full entropy. There's no tunnelling, and equivalent paths count once. Diffusion and a molecule's landing in its adsorbed state are assumed to have no barrier. An atom joins or leaves a solid, with no barrier, as a bare adatom. On a flat face a lone one usually lies well above the solid, so the last ligand may leave more easily at a real step or island. A metal atom can also do so with one of the face's O, as at a kink, and in a further run with one halogen. Either can give etching, which may or may not be real. Where DFT's layers of a compound film's own elements, or of Al or Zn, gather into islands, atoms also pass straight between those and the solids, which can speed etching as well as growth, though a step's values are a lone adatom's. Other atoms first have to leave theirs.", "simulation": "Our own mean-field rate equations, with 15 sites a nm² and nothing fitted to measurements, ran from the clean face for up to 100 cycles. Residues can go on building up for thousands, so even a growth that isn't marked as still changing may later fall, or stop. By-products never return, one with a metal, Si or B but no C or H leaves no faster than its vapour pressure in that functional allows (where it isn't also a reactant, and the calculated solids and 100 Pa of O2 can make it up; RPBE's is often many powers of ten above the others', and can give false etching), and the face keeps its structure. In a cycle, residues stay on top and block the face, and a solid that their chemical potentials favour is only noted. The precursor was also run by itself, on the steps that all its cycles on this face share, and once more with its metal's carbides, nitrides, oxides and phosphides free to grow and one atomic layer of the film within reach. Any carbon of its own can also become graphite, with no barrier, in a third such run, and in no other. In those three its own O, and its N except on a nitride, are crowded as its other fragments are. No other solid has a surface of its own, so the model can miss the growth of an oxide that ends a real window. The cycles ended sooner only where they repeated exactly, or were very slow to integrate. Any others are marked as still changing if their deposit varied by over 5% plus 0.005 atoms a nm² in the last 30, unless they swing. A swing's mean can depend on the time steps. The metal and each calculated compound of the film's two elements can grow, with no barrier to nucleation or to mixing, though a bare metal atom reaches a compound only through its pure solid, and one atomic layer of the earlier film can react in each cycle, or in the whole of a reactant's run by itself. Many windows rest on that depth. Si or B that nothing takes up stays adsorbed, so its dose limits itself by assumption. Bare foreign adatoms that are under 1e-20 a site name no solid, unless the face also holds islands of them, or bare carbon chains.", "crowding": "A fragment's binding weakens as in DFT's layers of it, or of one with the same two or more atoms other than H, and steeply beyond the densest, which a small cell can make too sharp for a large ligand. Any other, and NH3, is raised by the layer's spreading pressure times its van der Waals footprint, and if it's volatile by at most its binding. Any attraction in DFT's layers is left out, unless single atoms gather into islands. A gas with a calculated vapour pressure counts as volatile above 1e-4 Pa, a sharp switch that can itself start or stop the growth. Only this cycle's own layers lend their curves, so another cycle on this face may crowd the same fragment differently. A molecule that may lie on top of the layer takes almost no room, so one that evaporates slowly can pile up past a layer. A metal complex's saddle is raised as its reactants are, and any other by the mean of its two sides. There are no hydrogen bonds between unlike species, so NH3 and H2O are hindered too much. In 5678 of our rev-vdW-DF2 calculations of a fragment or a saddle in a layer of another, made after this rule was chosen, the mean rise was 0.52 eV, and 0.80 eV by this rule, whose mean error was 0.50 eV (77% of the rises' mean size). 40% of those layers were of O, CO, Cl or F, and 75% on pure metals. A full layer can jam, since a step's products need their whole size in it, which can give a false lack of growth. Growth can be very sensitive to those sizes: making one residue 7% smaller cut one cycle's a hundredfold, and giving fragments that differ only in H their own sizes, in place of one, moved some onsets by over 200 K, in several functionals alike. The model also assumes that H crowds only H, that bare metal atoms crowd only each other, that a co-reactant's own O, N, halogen, Si, B, Al or Zn species crowd only each other (but for O beside a halide or oxide precursor), and that all the rest crowd each other. In DFT's layers those groups do crowd each other. The assumption stands in for a real layer's defects and for reactions on top of it, so the groups' amounts can add up to more than a real face holds. One further run has a single group."}, "checks_against_measurements": ["This model missed our pass mark against published processes (70% of each outcome right, and temperatures within 50 K, better than guessing their median and 75% in order). So did an earlier version, whose cases guided its changes. It ran at its own doses, on flat faces, and is fitted to no case, but wasn't built blind to any. Growth counted, self-limited or not, at any temperature that the paper tried, unless one foreign solid stayed favoured. The figures are rev-vdW-DF2's. Its new cases are too few for a pass. Of 6 processes that grew the metal, it grew it in 3, but all of those are just old cases with one more dose. In 6 that grew an oxide or a nitride, it grew no metal, but nothing else either. For 7 precursors, its temperatures of decomposition were a mean 219 K from the published ones (42% of the absolute temperature; +162 K with its sign), or 120 K (23%; +40 K) if their carbon can become graphite, against 85 K for guessing their median. Many of the published ones are only upper bounds, and one is disputed. On the old cases, which are no test of the changes, it grew the metal in 19 of the 24 that did (RPBE in 4, and rev-vdW-DF2 in 2 if every adsorbate crowds every other), and wrongly in 3 of the 11 that didn't. It was off by 78 K (16%; +58 K) in 18 lowest reported temperatures of growth, against 47 K for guessing, and by 267 K (50%; +255 K) in 8 of decomposition, or 126 K (24%; +37 K) with graphite, against 86 K. Temperatures outside 50 to 650 °C count as those ends, and without graphite 9 of the 15 precursors didn't decompose below 650 °C. Most of the processes that grew the metal burn the ligands of Ru, Rh or Ir, and none confirms the model's growth from a chloride, or of a silicide or an aluminide.", "Against the tabulated enthalpies of 26 whole reactions of 12 precursors (halides, carbonyls and RuO₄), for each molecule of precursor, the mean absolute error was 1.57 eV (47% of the mean size) in rev-vdW-DF2, 1.59 (47%) in r²SCAN+rVV10, 1.94 (57%) in optB88-vdW and 1.76 (52%) in RPBE. Every one was too far uphill in every method, so the methods' spread doesn't show this error. VASP repeated three of them in all but RPBE, and was a further 0.05 to 0.36 eV uphill (2% to 13% of the error). In rev-vdW-DF2, 93 differences between them of over 0.3 eV (5.1 on average) were 15% off, and 95% had the right sign. So rev-vdW-DF2 missed our pass mark (0.5 eV and 15%). For 3 that burn two precursors' ligands, the mean absolute error was 5.53 eV (8.9% of the mean size) in rev-vdW-DF2, 4.46 (7.1%) in r²SCAN+rVV10, 5.67 (9.1%) in optB88-vdW and 4.88 (7.8%) in RPBE. So rev-vdW-DF2 missed our pass mark (the same).", "Against 15 barriers of small molecules on Ru, Rh, Ir and NiAl, derived from measurements (three are those of functionals that match molecular beams, one of them RPBE), the mean absolute error was 0.41 eV (46% of the mean size) in rev-vdW-DF2, 0.50 (55%) in r²SCAN+rVV10, 0.35 (39%) in optB88-vdW and 0.16 (18%) in RPBE. On average rev-vdW-DF2 put the 7 from the gas 0.56 eV (77%) too low, the 5 splittings on the surface 0.29 eV (31%) too low and the 3 recombinations 0.28 eV (22%) too high. In rev-vdW-DF2, 29 differences between them of over 0.2 eV (0.87 on average) were 58% off, and 86% had the right sign. So rev-vdW-DF2 missed our pass mark (0.2 eV and 25%, with differences under 50% off and 85% right in sign). RPBE met it. Trends between faces are barely tested. No measured case had a halogen, a precursor or a large ligand, or was on Mo or a silicide.", "Against 9 binding energies of H, O and small molecules on Ru, Rh and Ir, derived from measurements, the mean absolute error was 0.33 eV (29% of the mean size) in rev-vdW-DF2, 0.49 (43%) in r²SCAN+rVV10, 0.33 (29%) in optB88-vdW and 0.29 (25%) in RPBE. In rev-vdW-DF2, all of them were too strong. RPBE's error is mostly that of NH₃ and two alkanes, which it binds too weakly or not at all. So rev-vdW-DF2 missed our pass mark (0.2 eV and 25%, with differences under 50% off and 85% right in sign). Trends between faces are barely tested. No measured case had a halogen, a precursor or a large ligand, or was on Mo or a compound."], "this_network": {"fragments": 61, "steps": {"with a saddle": 91, "with an estimated top": 6, "dropped, since a fragment of theirs falls apart by itself": 1}, "layers": 12}, "how_steps_are_given": "All are for the bare face, and count from reactants that lie apart, so crowding changes them. A rate is the constant times each reactant's coverage, and a landing's is for one site at its dose's pressure. The lists of fastest steps rank only scissions, chosen transfers and desorption, and not additions or most other reverse steps, which may be faster.", "cycle": {"simulation": "rev-vdW-DF2's at 350 °C", "outcome": "self-limited growth, with solid C favoured; the precursor by itself deposits more if its residues can form NbC", "its last cycle's balance for each Nb atom, to two figures, without traces but with side reactions, which an endless supply of gas can make huge": "Nb(CH3)3Cl2(g) + 6 SiH3Cl(g) → NbSi2(s) + 4 SiCl2(g) + 0.16 C2H4(g) + 1.3 C2H2(g) + 12 H2(g)", "route": "One closed route along that cycle's net flows, for one unit of NbSi2. Others run beside it, so its net reaction needn't be the balance.", "net": {"reaction": "Nb(CH3)3Cl2(g) + 6 SiH3Cl(g) → NbSi2(s) + 4 SiCl2(g) + 3/2 C2H2(g) + 12 H2(g)", "electronic energy, and free energy at 200, 300 and 400 °C with each gas at 1 bar, in eV": {"rev-vdW-DF2": [7.2, 0.22, -1.02, -2.26], "r²SCAN+rVV10": [9.27, 2.29, 1.06, -0.19], "optB88-vdW": [7.73, 0.75, -0.48, -1.73], "RPBE": [7.52, 0.54, -0.7, -1.94]}, "by_other_methods": {"about": "Enthalpy at 298 K, partly from measurement. The gases and the solid's free atoms are in each method, in Gaussians, with rev-vdW-DF2's vibrations. It has no spin–orbit coupling, whose lowering of a heavy atom would put deposition further downhill. No rate or simulation uses it. Against the tabulated enthalpies of 12 reductions of gaseous halides and oxides by H₂, the mean absolute error was 0.46 eV (20% of the mean size) in ωB97M-V, 0.55 (23%) in ωB97M(2) and 0.35 (15%) in CCSD(T). So ωB97M-V missed our pass mark (0.5 eV and 15%). On the 26 reactions by which the slabs' methods were checked, the mean absolute error was 0.72 eV (21% of the mean size) in ωB97M-V, 0.85 (25%) in ωB97M(2) and 0.32 (9.4%) in CCSD(T). On the 3 that burn ligands, the mean absolute error was 1.68 eV (2.7% of the mean size) in ωB97M-V, 1.68 (2.7%) in ωB97M(2) and 0.32 (2.1%) in CCSD(T) (on the 1 that gave a value). No scored case had Rh or Ir.", "enthalpy_at_25_°C_eV": {"CCSD(T)": 6.42, "ωB97M-V": 6.22, "ωB97M(2)": 6.65}}}, "doses": [{"dose": "Nb(CH3)3Cl2", "sum": "Nb(CH3)3Cl2(g) + 3 Si* → NbSi2(s) + SiCl2(g) + 3/2 C2H2(g) + 3 H2(g)", "steps": [{"step": "Nb(CH3)3Cl2(g) → Nb(CH3)3Cl2*", "rev-vdW-DF2": [-1.72, 0.0, 3.7, 3.7, 3.7], "r²SCAN+rVV10": [-1.68, 0.0, 3.7, 3.7, 3.7], "optB88-vdW": [-1.56, 0.0, 3.7, 3.7, 3.7], "RPBE": [0.41, 0.41, -9.9, -9.0, -8.2]}, {"step": "Nb(CH3)3Cl2* → Nb(CH3)2Cl2* + CH3*", "rev-vdW-DF2": [-1.55, 0.16, 11.4, 11.7, 11.9], "r²SCAN+rVV10": [-1.71, 0.17, 11.3, 11.7, 11.9], "optB88-vdW": [-1.53, 0.16, 11.4, 11.7, 11.9], "RPBE": [-1.63, 0.15, 11.6, 11.9, 12.1], "bonds_at_the_saddle": "Nb–C 3.10 Å", "log10_prefactor": 13.2}, {"step": "Nb(CH3)2Cl2* → Nb(CH3)Cl2* + CH3*", "note": "Its top isn't a converged saddle, but is held where a learned potential's was.", "rev-vdW-DF2": [-1.06, 0.02, 12.5, 12.6, 12.6], "r²SCAN+rVV10": [-1.36, 0.02, 12.5, 12.6, 12.6], "optB88-vdW": [-1.02, 0.01, 12.7, 12.7, 12.7], "RPBE": [-1.37, 0.01, 12.7, 12.7, 12.7], "log10_prefactor": 12.8}, {"step": "Nb(CH3)Cl2* → Nb(CH3)Cl* + Cl*", "rev-vdW-DF2": [-0.02, 0.52, 7.6, 8.5, 9.2], "r²SCAN+rVV10": [0.04, 0.71, 5.6, 6.9, 7.8], "optB88-vdW": [0.04, 0.55, 7.3, 8.3, 9.0], "RPBE": [-0.12, 0.46, 8.2, 9.1, 9.7], "bonds_at_the_saddle": "Nb–Cl 3.41 Å", "log10_prefactor": 13.1}, {"step": "Nb(CH3)Cl* → NbCl* + CH3*", "rev-vdW-DF2": [-0.58, 0.57, 7.2, 8.3, 9.0], "r²SCAN+rVV10": [-0.67, 0.68, 6.0, 7.3, 8.2], "optB88-vdW": [-0.57, 0.53, 7.6, 8.6, 9.3], "RPBE": [-0.64, 0.5, 7.9, 8.9, 9.5], "bonds_at_the_saddle": "Nb–C 3.50 Å", "log10_prefactor": 13.3}, {"step": "NbCl* → Nb* + Cl*", "rev-vdW-DF2": [0.78, 1.2, -0.6, 1.6, 3.2], "r²SCAN+rVV10": [0.58, 1.29, -1.5, 0.9, 2.6], "optB88-vdW": [0.82, 1.22, -0.8, 1.4, 3.0], "RPBE": [1.02, 1.38, -2.5, 0.1, 1.9], "bonds_at_the_saddle": "Nb–Cl 3.40 Å", "log10_prefactor": 12.2}, {"step": "CH3* → CH2* + H*", "times": "3", "rev-vdW-DF2": [0.09, 0.91, 4.4, 5.9, 6.9], "r²SCAN+rVV10": [0.06, 0.94, 4.1, 5.6, 6.7], "optB88-vdW": [0.11, 0.94, 4.1, 5.6, 6.7], "RPBE": [0.25, 0.93, 4.2, 5.7, 6.7], "bonds_at_the_saddle": "C–H 1.76 Å", "log10_prefactor": 13.9}, {"step": "CH2* → CH* + H*", "times": "3", "rev-vdW-DF2": [-0.16, 0.54, 8.4, 9.2, 9.8], "r²SCAN+rVV10": [-0.18, 0.64, 7.4, 8.4, 9.1], "optB88-vdW": [-0.17, 0.58, 8.0, 8.9, 9.5], "RPBE": [-0.1, 0.6, 7.8, 8.7, 9.4], "bonds_at_the_saddle": "C–H 1.62 Å", "log10_prefactor": 14.0}, {"step": "2 CH* → C2H2*", "times": "3/2", "rev-vdW-DF2": [0.37, 1.13, 1.4, 3.5, 5.0], "r²SCAN+rVV10": [0.37, 1.32, -0.6, 1.9, 3.6], "optB88-vdW": [0.4, 1.22, 0.5, 2.7, 4.3], "RPBE": [0.22, 1.16, 1.1, 3.3, 4.8], "bonds_at_the_saddle": "C–C 1.82 Å", "log10_prefactor": 13.4}, {"step": "C2H2* → C2H2(g)", "times": "3/2", "rev-vdW-DF2": [2.67, 2.67, -10.6, -5.8, -2.4], "r²SCAN+rVV10": [2.96, 2.96, -13.6, -8.3, -4.5], "optB88-vdW": [2.61, 2.61, -9.9, -5.2, -1.9], "RPBE": [2.07, 2.07, -4.2, -0.5, 2.1], "log10_prefactor": 17.8}, {"step": "Cl* + Si* → SiCl*", "rev-vdW-DF2": [0.1, 0.79, 4.6, 6.1, 7.1], "r²SCAN+rVV10": [0.1, 1.0, 2.4, 4.3, 5.5], "optB88-vdW": [0.16, 0.87, 3.8, 5.4, 6.5], "RPBE": [0.0, 0.83, 4.2, 5.8, 6.8], "bonds_at_the_saddle": "Si–Cl 2.62 Å", "log10_prefactor": 13.0}, {"step": "SiCl* + Cl* → SiCl2*", "rev-vdW-DF2": [0.88, 1.09, 1.5, 3.5, 4.9], "r²SCAN+rVV10": [0.96, 1.26, -0.4, 2.0, 3.6], "optB88-vdW": [0.76, 1.07, 1.7, 3.7, 5.1], "RPBE": [0.69, 0.96, 2.9, 4.7, 5.9], "bonds_at_the_saddle": "Si–Cl 2.34 Å", "log10_prefactor": 13.1}, {"step": "SiCl2* → SiCl2(g)", "rev-vdW-DF2": [2.05, 2.05, -4.3, -0.7, 1.8], "r²SCAN+rVV10": [2.34, 2.34, -7.4, -3.3, -0.4], "optB88-vdW": [2.02, 2.02, -4.0, -0.4, 2.0], "RPBE": [1.42, 1.42, 2.5, 4.9, 6.5], "log10_prefactor": 17.3}, {"step": "2 H* → H2*", "times": "3", "note": "Its top is the highest of several saddles.", "rev-vdW-DF2": [0.68, 1.35, -0.7, 1.9, 3.7], "r²SCAN+rVV10": [0.78, 1.51, -2.5, 0.4, 2.5], "optB88-vdW": [0.68, 1.31, -0.3, 2.2, 4.0], "RPBE": [0.61, 1.27, 0.1, 2.6, 4.3], "bonds_at_the_saddle": "H–H 0.77 Å", "log10_prefactor": 13.7}, {"step": "H2* → H2(g)", "times": "3", "rev-vdW-DF2": [0.23, 0.23, 13.0, 13.1, 13.1], "r²SCAN+rVV10": [0.3, 0.3, 12.4, 12.8, 13.1], "optB88-vdW": [0.16, 0.16, 13.0, 13.1, 13.1], "RPBE": [0.02, 0.02, 13.0, 13.1, 13.1], "log10_prefactor": 15.1}, {"step": "Nb* → Nb(s)", "reaction_energy_eV": {"rev-vdW-DF2": -0.3, "r²SCAN+rVV10": 0.05, "optB88-vdW": -0.34, "RPBE": -0.16}}, {"step": "1/2 Nb(s) + Si* → 1/2 NbSi2(s)", "times": "2", "reaction_energy_eV": {"rev-vdW-DF2": -0.68, "r²SCAN+rVV10": -0.78, "optB88-vdW": -0.56, "RPBE": -0.66}}]}, {"dose": "SiH3Cl", "sum": "6 SiH3Cl(g) → 3 SiCl2(g) + 9 H2(g) + 3 Si*", "steps": [{"step": "SiH3Cl(g) → SiH3Cl*", "times": "6", "rev-vdW-DF2": [-1.0, 0.0, 5.0, 5.0, 4.9], "r²SCAN+rVV10": [-1.03, 0.0, 5.0, 5.0, 4.9], "optB88-vdW": [-0.84, 0.0, 5.0, 5.0, 4.9], "RPBE": [-0.22, 0.0, 3.4, 3.1, 2.9]}, {"step": "SiH3Cl* → SiH2Cl* + H*", "times": "6", "rev-vdW-DF2": [-0.48, 0.02, 13.0, 13.1, 13.1], "r²SCAN+rVV10": [-0.57, 0.03, 13.0, 13.1, 13.1], "optB88-vdW": [-0.39, 0.03, 13.0, 13.1, 13.1], "RPBE": [-0.44, 0.02, 13.0, 13.1, 13.1], "bonds_at_the_saddle": "Si–H 1.93 Å", "log10_prefactor": 13.2}, {"step": "SiH2Cl* → SiHCl* + H*", "times": "6", "rev-vdW-DF2": [-0.38, 0.13, 12.3, 12.5, 12.7], "r²SCAN+rVV10": [-0.41, 0.16, 12.1, 12.3, 12.5], "optB88-vdW": [-0.38, 0.16, 12.1, 12.3, 12.5], "RPBE": [-0.46, 0.05, 13.0, 13.1, 13.1], "bonds_at_the_saddle": "Si–H 2.02 Å", "log10_prefactor": 13.7}, {"step": "SiHCl* → SiCl* + H*", "times": "6", "rev-vdW-DF2": [-0.41, 0.05, 12.8, 12.9, 12.9], "r²SCAN+rVV10": [-0.5, 0.04, 12.9, 13.0, 13.0], "optB88-vdW": [-0.42, 0.06, 12.8, 12.8, 12.9], "RPBE": [-0.32, 0.14, 11.9, 12.1, 12.3], "bonds_at_the_saddle": "Si–H 1.94 Å", "log10_prefactor": 13.3}, {"step": "SiCl* → Cl* + Si*", "times": "3", "rev-vdW-DF2": [-0.1, 0.69, 5.3, 6.6, 7.5], "r²SCAN+rVV10": [-0.1, 0.89, 3.1, 4.8, 5.9], "optB88-vdW": [-0.16, 0.71, 5.1, 6.4, 7.3], "RPBE": [0.0, 0.83, 3.8, 5.3, 6.4], "bonds_at_the_saddle": "Si–Cl 2.62 Å", "log10_prefactor": 12.6}, {"step": "SiCl* + Cl* → SiCl2*", "times": "3", "values": "as above"}, {"step": "SiCl2* → SiCl2(g)", "times": "3", "values": "as above"}, {"step": "2 H* → H2*", "times": "9", "values": "as above"}, {"step": "H2* → H2(g)", "times": "9", "values": "as above"}]}]}, "competing_reactions": {"fastest_steps_of_each_reactant_and_ligand": {"Nb(CH3)3Cl2*": [{"step": "Nb(CH3)3Cl2* → Nb(CH3)2Cl2* + CH3*", "values": "as above"}, {"step": "Nb(CH3)3Cl2* → Nb(CH3)3Cl* + Cl*", "rev-vdW-DF2": [-0.61, 0.26, 10.9, 11.4, 11.7], "r²SCAN+rVV10": [-0.8, 0.27, 10.9, 11.3, 11.7], "optB88-vdW": [-0.46, 0.27, 10.9, 11.3, 11.7], "RPBE": [-0.93, 0.19, 11.7, 12.0, 12.3], "bonds_at_the_saddle": "Nb–Cl 3.38 Å", "log10_prefactor": 13.7}, {"step": "Nb(CH3)3Cl2* → Nb(CH2)(CH3)2Cl2* + H*", "rev-vdW-DF2": [-0.79, 0.49, 9.0, 9.7, 10.2], "r²SCAN+rVV10": [-0.95, 0.53, 8.6, 9.3, 9.9], "optB88-vdW": [-0.72, 0.5, 8.9, 9.6, 10.1], "RPBE": [-1.09, 0.51, 8.7, 9.5, 10.0], "bonds_at_the_saddle": "C–H 1.76 Å", "log10_prefactor": 14.0}, {"step": "Nb(CH3)3Cl2* → Nb(CH3)3Cl2(g)", "rev-vdW-DF2": [1.72, 1.72, 4.0, 7.0, 9.1], "r²SCAN+rVV10": [1.68, 1.68, 4.4, 7.4, 9.4], "optB88-vdW": [1.56, 1.56, 5.6, 8.4, 10.2], "RPBE": [-0.41, 0.0, 13.0, 13.1, 13.1], "log10_prefactor": 22.1}], "SiH3Cl*": [{"step": "SiH3Cl* → SiH2Cl* + H*", "values": "as above"}, {"step": "SiH3Cl* → SiH3* + Cl*", "rev-vdW-DF2": [-0.61, 0.22, 10.1, 10.5, 10.8], "r²SCAN+rVV10": [-0.7, 0.23, 10.0, 10.4, 10.7], "optB88-vdW": [-0.69, 0.28, 9.5, 10.0, 10.4], "RPBE": [-0.53, 0.24, 10.0, 10.4, 10.7], "bonds_at_the_saddle": "Si–Cl 2.53 Å", "log10_prefactor": 12.5}, {"step": "SiH3Cl* → SiH3Cl(g)", "rev-vdW-DF2": [1.0, 1.0, 6.2, 8.0, 9.2], "r²SCAN+rVV10": [1.03, 1.03, 5.9, 7.7, 9.0], "optB88-vdW": [0.84, 0.84, 7.9, 9.4, 10.4], "RPBE": [0.22, 0.22, 13.0, 13.1, 13.1], "log10_prefactor": 16.8}], "CH3*": [{"step": "CH3* → CH2* + H*", "values": "as above"}, {"step": "CH3* → CH3(g)", "rev-vdW-DF2": [2.55, 2.55, -9.3, -4.8, -1.7], "r²SCAN+rVV10": [2.52, 2.52, -8.9, -4.5, -1.4], "optB88-vdW": [2.48, 2.48, -8.6, -4.2, -1.1], "RPBE": [2.03, 2.03, -3.7, -0.2, 2.3], "log10_prefactor": 17.7}]}, "the_precursor_alone": {"gases_given_off_less_taken_up_per_nm2": {"H2(g)": 12, "Nb(CH3)3Cl2(g)": -3.5, "C2H2(g)": 2.4, "HCl(g)": 0.98, "SiCl2(g)": 0.75, "NbCl4(g)": 0.12, "C2H4(g)": 0.086}, "left_on_each_nm2": {"SiCl*": 2.7, "CHC*": 1.9, "Cl*": 1.2, "C2*": 0.81, "Si*": 0.59, "SiCH3*": 0.14}, "one_of_its_routes": "3/7 NbSi2(s) + Nb(CH3)3Cl2(g) → 2/7 Nb5Si3(s) + 3/2 C2H2(g) + 3 H2(g) + 2 Cl*", "steps": [{"step": "Nb(CH3)3Cl2(g) → Nb(CH3)3Cl2*", "values": "as above"}, {"step": "Nb(CH3)3Cl2* → Nb(CH3)2Cl2* + CH3*", "values": "as above"}, {"step": "Nb(CH3)2Cl2* → Nb(CH3)Cl2* + CH3*", "values": "as above"}, {"step": "Nb(CH3)Cl2* → Nb(CH3)Cl* + Cl*", "values": "as above"}, {"step": "Nb(CH3)Cl* → NbCl* + CH3*", "values": "as above"}, {"step": "NbCl* → Nb* + Cl*", "values": "as above"}, {"step": "CH3* → CH2* + H*", "times": "3", "values": "as above"}, {"step": "CH2* → CH* + H*", "times": "3", "values": "as above"}, {"step": "2 CH* → C2H2*", "times": "3/2", "values": "as above"}, {"step": "C2H2* → C2H2(g)", "times": "3/2", "values": "as above"}, {"step": "2 H* → H2*", "times": "3", "values": "as above"}, {"step": "H2* → H2(g)", "times": "3", "values": "as above"}, {"step": "Nb* → Nb(s)", "values": "as above"}, {"step": "5/7 NbSi2(s) → 1/7 Nb5Si3(s) + Si*", "times": "2", "reaction_energy_eV": {"rev-vdW-DF2": 0.27, "r²SCAN+rVV10": 0.28, "optB88-vdW": 0.15, "RPBE": 0.23}}, {"step": "1/2 Nb(s) + Si* → 1/2 NbSi2(s)", "times": "2", "values": "as above"}]}, "by_thermodynamics": {"Nb(CH3)3Cl2": {"reaction": "5/6 NbSi2(s) + Nb(CH3)3Cl2(g) → 11/6 NbC(s) + 7/6 SiC(s) + 1/2 SiCl4(g) + 9/2 H2(g)", "electronic energy, and free energy at 200, 300 and 400 °C with each gas at 1 bar, in eV": {"rev-vdW-DF2": [-1.34, -3.97, -4.34, -4.73], "r²SCAN+rVV10": [-1.01, -3.64, -4.01, -4.39], "optB88-vdW": [-1.41, -4.04, -4.41, -4.79], "RPBE": [0.0, -2.62, -3.0, -3.38]}}, "SiH3Cl": {"reaction": "SiH3Cl(g) → 3/4 Si(s) + 1/4 SiCl4(g) + 3/2 H2(g)", "electronic energy, and free energy at 200, 300 and 400 °C with each gas at 1 bar, in eV": {"rev-vdW-DF2": [-0.21, -0.53, -0.59, -0.65], "r²SCAN+rVV10": [-0.18, -0.5, -0.56, -0.62], "optB88-vdW": [-0.17, -0.5, -0.56, -0.62], "RPBE": [-0.01, -0.33, -0.39, -0.45]}}}, "decomposition_in_the_gas": {"method": "Single points in Gaussian bases in our DFT code, on PBE0-D3(BJ) structures, for the single steps that a search with the learned potential OrbMol-v2 found likeliest. Saddles have transition-state theory's rates, and bonds that break without one a ceiling, from rejoining at every collision. Surfaces, chains and routes of several steps aren't counted, and can be far faster. Against 5 measured rates of silanes' and aluminium alkyls' eliminations at high pressure, the rates were off by a mean factor of 18.1 in ωB97M-V, 19.8 in PBE0-D3(BJ) and 86.0 in r²SCAN-D4. So ωB97M-V missed our pass mark (tenfold, with differences under 50% off and 85% right in sign). No transition metal's rate was checked, nor the slowing at low pressure. These rates aren't in the simulation.", "Nb(CH3)3Cl2": {"fastest_at_400_°C": "Nb(CH3)3Cl2 → Nb(CH3)2Cl2 + CH3", "doubts": ["The total lacks Nb(CH3)3Cl2 → Nb(CH3)Cl2 + C2H6, which has no rate but may be faster."], "log10 of a ceiling on the calculated channels' forward rate per second at 200, 300 and 400 °C": {"ωB97M-V": [-1.5, 2.0, 4.1], "PBE0-D3(BJ)": [-1.5, 2.0, 4.1], "r²SCAN-D4": [-1.4, 2.1, 4.1], "ωB97M(2)": [-2.2, 1.2, 3.6], "CCSD(T)": [-1.9, 1.4, 3.7]}}, "SiH3Cl": {"fastest_at_400_°C": "SiH3Cl → SiHCl + H2", "log10 of the calculated channels' forward rate per second at 200, 300 and 400 °C": {"ωB97M-V": [-16.1, -11.2, -7.7], "PBE0-D3(BJ)": [-14.9, -10.2, -6.9], "r²SCAN-D4": [-14.4, -9.8, -6.6], "ωB97M(2)": [-17.2, -12.1, -8.5], "CCSD(T)": [-16.5, -11.5, -8.0]}}}}, "simulated_growth": {"about": "Simulated every 25 °C. Growth is the metal's atoms a nm² in the last cycle, and counts from 0.15. That deposit may then still be changing, by tenfold or more. What one reactant deposits otherwise is named at about that share, and etching is a net loss of the metal. Such rates assume an endless supply of gas. Self-limited growth needn't be saturated, since the cycle may clear the residues that stop a reactant by itself. A window is where growth is self-limited, the metal's share of the deposit is within 9 at.% of the film's, the precursor doesn't go on depositing with its residues, and no foreign solid is named. One is named only if it's favoured at the end of every dose (in unlimited growth, of the precursor's), among the elements and the incomplete set of compounds, nearly all binary, that were calculated. The face also has to hold over one atom a nm² of each of its foreign elements, even if only in whole ligands, so a solid may be favoured within a window too. Of several, the one that gains most for each of its atoms is named, though another may be more stable. All four functionals put every checked deposition from a halide, a carbonyl or RuO4 too far uphill, by about half of its enthalpy's mean size, so a lack of growth, or etching, may be false even where they agree.", "doubt": "Any metal from the precursor by itself grows at this compound face's rates, though it would soon cover the face, so such growth may be false. The precursor's carbon has no sink in the model's main runs, so any that stays shuts the face, and limits the growth by assumption. A lack of deposition by the precursor alone, or a window's upper end, is therefore no sign that it's stable. Near or below the simulated amounts of Si* and SiCl*, DFT's layers rebuild the face or react, so their saturation is unsure, and a real face may go on reacting. Whether rev-vdW-DF2 has a window rests on which adsorbates are assumed to crowd each other.", "rev-vdW-DF2": {"Nb in a cycle": [0, 0, 0.032, 0.12, 0.41, 0.98, 2.3], "Si in a cycle": [0, 0.0073, 0.064, 0.25, 0.81, 2.0, 4.6], "Nb from the precursor alone, with no sink for its carbon": [0, 0.017, 0.015, 0.03, 0, 0.0051, 0.0069], "the same if its residues can form solids": [0, 0.017, 0.025, 0.038, 0.15, 0.45, 1.3], "Nb from the precursor alone, if its residues can form solids, and its carbon graphite, with no barrier": [0, 0.017, 0, 0.019, 0.2, 1.1, 4.1], "earlier_cycles_that_did_grow_where_the_last_doesn't,_if_ten_or_more": {"200 °C": 13}, "C left in broken ligands by its first dose": [5.2, 6.1, 6.7, 6.9, 6.8, 6.3, 5.5], "at_250_°C_where_the_cycles_give_no_growth": {"left_on_each_nm2": {"Si*": 16, "CHC*": 3.8, "H*": 0.14, "Cl*": 0.067}, "most_limiting_step": "C2H2* → C2H2(g), in the dose and purge of SiH3Cl. Its barrier on the bare face is 2.67 eV. Made ten times faster both ways, it raises the growth a few cycles later from 0.12 to 0.7, the most of 19 tried that pile up no residue."}}, "r²SCAN+rVV10": {"°C": [100, 150, 200, 250, 300, 350, 400], "Nb in a cycle": [0, 0, 0, 0.018, 0.042, 0.45, 0.81], "Si in a cycle": [0, 0, 0, 0.036, 0.083, 0.91, 1.6], "Nb from the precursor alone, with no sink for its carbon": [0, 0.01, 0, 0.013, 0.018, 0, 0], "the same if its residues can form solids": [0, 0.01, 0, 0.026, 0.024, 0.073, 0.26], "Nb from the precursor alone, if its residues can form solids, and its carbon graphite, with no barrier": [0, 0.01, 0, 0.021, 0.0096, 0.13, 0.66], "earlier_cycles_that_did_grow_where_the_last_doesn't,_if_ten_or_more": {"250 °C": 22}, "C left in broken ligands by its first dose": [4.7, 5.1, 5.6, 6.7, 6.6, 6.5, 6.2], "at_300_°C_where_the_cycles_give_no_growth": {"left_on_each_nm2": {"Si*": 16, "CHC*": 3.7, "Cl*": 0.28, "H*": 0.2}, "most_limiting_step": "C2H2* → C2H2(g), in the dose and purge of Nb(CH3)3Cl2. Its barrier on the bare face is 2.96 eV. Made ten times faster both ways, it raises the growth a few cycles later from 0.042 to 0.66, the most of 20 tried that pile up no residue."}}, "optB88-vdW": {"°C": [100, 150, 200, 250, 300, 350, 400], "Nb in a cycle": [0, 0.0073, 0.02, 0.11, 0.3, 0.67, 1.4], "Si in a cycle": [0, 0.015, 0.04, 0.23, 0.61, 1.3, 2.8], "Nb from the precursor alone, with no sink for its carbon": [0, 0.019, 0.009, 0.02, 0, 0, 0], "the same if its residues can form solids": [0, 0.019, 0.023, 0.024, 0.083, 0.23, 0.66], "Nb from the precursor alone, if its residues can form solids, and its carbon graphite, with no barrier": [0, 0.019, 0.015, 0.022, 0.15, 0.73, 2.5], "still_changing_in_the_last_cycle": "50 °C", "C left in broken ligands by its first dose": [4.6, 5.6, 6.5, 7.0, 6.7, 6.1, 5.5], "at_250_°C_where_the_cycles_give_no_growth": {"left_on_each_nm2": {"Si*": 16, "CHC*": 3.7, "Cl*": 0.096, "H*": 0.069}, "most_limiting_step": "C2H2* → C2H2(g), in the dose and purge of SiH3Cl. Its barrier on the bare face is 2.61 eV. Made ten times faster both ways, it raises the growth a few cycles later from 0.11 to 0.4, the most of 19 tried that pile up no residue."}}, "RPBE": {"°C": [100, 150, 200, 250, 300, 350, 400], "Nb in a cycle": [0, 0, 0, 0, 0, 0, 0], "Si in a cycle": [0, 0, 0, 0, 0, 0, 0], "Nb from the precursor alone, with no sink for its carbon": [0, 0, 0, 0, 0, 0, 0], "Nb from the precursor alone, if its residues can form solids, and its carbon graphite, with no barrier": [0, 0, 0, 0, 0, 0, 0], "C left in broken ligands by its first dose": [0, 0, 0, 0, 0, 0, 0], "at_400_°C_where_the_cycles_give_no_growth": {"left_on_each_nm2": {"Si*": 16}, "most_limiting_step": "Nb(CH3)3Cl2* → Nb(CH3)3Cl* + Cl*, in the dose and purge of Nb(CH3)3Cl2. Its barrier on the bare face is 0.19 eV. Made ten times faster both ways, it raises the growth a few cycles later from 3.1e-08 to 1e-07, the most of 31 tried that pile up no residue."}}, "rev-vdW-DF2, if every adsorbate crowds every other": {"50 °C": "no growth of NbSi2", "75 to 100 °C": "no growth of NbSi2, with solid SiC favoured", "125 to 175 °C": "no growth of NbSi2", "325 to 400 °C": "self-limited growth; the precursor by itself deposits more if its residues can form NbC", "425 to 475 °C": "self-limited growth; a dose converts or removes nearly all of the main solid within reach, so the amounts may depend on that assumed depth; the precursor by itself deposits more if its residues can form NbC", "500 to 650 °C": "no growth of NbSi2; the precursor by itself deposits more if its residues can form NbC"}, "rev-vdW-DF2, if a metal atom can join or leave the film with one halogen, as at a kink": {"50 °C": "no growth of NbSi2", "75 °C": "self-limited growth", "100 to 125 °C": "self-limited growth, with solid SiC favoured", "175 °C": "self-limited growth, with solid SiC favoured", "200 to 250 °C": "no growth of NbSi2, with solid SiC favoured", "275 to 300 °C": "self-limited growth, with solid SiC favoured", "325 °C": "self-limited growth, with solid SiC favoured; the precursor by itself deposits more if its residues can form NbC", "350 °C": "self-limited growth, with solid C favoured; the precursor by itself deposits more if its residues can form NbC", "375 to 400 °C": "self-limited growth, with solid SiC favoured; the precursor by itself deposits more if its residues can form NbC", "425 to 575 °C": "self-limited growth, with solid C favoured; the precursor by itself deposits more if its residues can form NbC", "600 to 650 °C": "self-limited growth; the precursor by itself deposits more if its residues can form NbC"}}, "one_simulated_cycle": {"about": "Only the largest amounts are given.", "doses": [{"dose": "Nb(CH3)3Cl2", "gases_given_off_less_taken_up": {"H2(g)": 3.1, "C2H2(g)": 1.1, "SiCl2(g)": 0.99, "Nb(CH3)3Cl2(g)": -0.98}, "left_after_its_purge": {"Si*": 13, "CHC*": 3.3, "C2*": 0.33}, "change_in_solids": {"NbSi2(s)": 0.98}}, {"dose": "SiH3Cl", "gases_given_off_less_taken_up": {"H2(g)": 8.4, "SiH3Cl(g)": -5.9, "SiCl2(g)": 2.9, "C2H2(g)": 0.17, "C2H4(g)": 0.15, "HCl(g)": 0.035, "CH4(g)": 0.024}, "left_after_its_purge": {"Si*": 16, "CHC*": 3.0, "C2*": 0.31}, "change_in_solids": {}}]}, "simulated_window_up_to_400_°C": {"rev-vdW-DF2": "none", "r²SCAN+rVV10": "none", "optB88-vdW": "none", "RPBE": "none", "agreement": "No functional has one.", "rev-vdW-DF2, if every adsorbate crowds every other": "200 to 300 °C", "rev-vdW-DF2, if a metal atom can join or leave the film with one halogen, as at a kink": "75 and 150 °C", "self-limited growth, without the window's other conditions": {"rev-vdW-DF2": "275 to 400 °C", "r²SCAN+rVV10": "325 to 400 °C", "optB88-vdW": "275 to 400 °C", "RPBE": "none"}}}